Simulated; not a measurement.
{"what": "Modifying a surface, as before an etch: NH₂ replaced by Br, on GaN(0001), with NH₂ on three in four of the top Ga atoms and NH₃ on the rest", "coverage": "9 exchanges in the cell, which is 8.6 per nm², or 3/4 for each (1×1) cell of the unreconstructed face", "series": "The coverage changes, through 1, 3, 6 and 9 in the cell.", "method": "Plane-wave PAW DFT in our DFT code, with a smooth cutoff centred on 570 eV, a Γ-centred 2×2 mesh, a dipole correction, and Gaussian smearing of 0.02 eV, extrapolated to zero. Slabs and gases were relaxed in r²SCAN+rVV10. RPBE, rev-vdW-DF2 and HSE06 are single points on the r²SCAN+rVV10 structures and lattice, and of those only rev-vdW-DF2 has dispersion. The cell keeps the untreated lattice, so a modified layer can be strained. Energies have no zero-point, thermal or spin–orbit terms, and none is a barrier. Each slab's energy had a search for lower electronic states, spin-polarised ones included (a lighter one in HSE06). Each gas is the lowest of a few shapes, in each functional's own lowest spin, which needn't be the measured ground state.", "starting_surface": "Ga₄₈H₃₆N₆₀, over 104.9 Å². The slab was cut from the bulk crystal, with 4 bilayers, and H on three in four of the back's N atoms, which fills its bands. The lowest 2 bilayers and those H are held. The best arrangements from annealing with the learned potential PET-MAD-S were at most 0.01 eV lower in DFT. The slab is undoped, so the field of the crystal's spontaneous polarisation isn't screened by carriers.", "search": "Basin hopping with short anneals, on the learned potentials PET-MAD-XS and PET-MAD-S (1.6), which have no spin, tried 16,479 structures, with the added atoms on the surface, in its bonds and beneath it. From the lowest, 200 more were tried on another learned potential. The lowest structures on like materials, at a neighbouring coverage (after a further search) and with other added elements were also tried here, first on a learned potential. The structure shown was missed by this coverage's own search, and found by a further search from a neighbouring coverage's lowest. The surface's own atoms could move, but none was added or lost beyond the exchange, which fixes only the net composition. A structure didn't count if a molecule had come off (but for a hydride that hydrogen bonds hold), if two like added atoms had bonded, if one lay among the held atoms, or if it stood over 6 Å above the starting top. DFT calculated 28 of them and relaxed 25, with PET-MAD-S choosing the optimiser's steps. The lowest in this cell needn't be the real surface's form, nor one that it can reach.", "known_errors": "This surface's values haven't been checked against measurements. On elemental metals, r²SCAN+rVV10 overbound 14 measured adatoms by a mean 12% of their bonds (0.41 eV), and RPBE erred by 5%. Against nine measured enthalpies of reactions among main-group gases, the bare electronic energies were off by a mean 2% (0.16 eV) in r²SCAN+rVV10, 8% in RPBE, 5% in rev-vdW-DF2 and 2% in HSE06. Against four of tungsten's fluorides, which also lack spin–orbit coupling, r²SCAN+rVV10 overbound by a mean 7% (0.9 eV). Removal energies haven't been checked against measurements, and aren't etch rates. They can jump by several eV between coverages, with how well the hole heals. Of about 1,600 whose remaining atoms another calculation also reached, a fifth were over 10% lower with the rest in its lowest known form. RPBE's removal energies can be far below the others'. In one test each on Si, TiN and HfO₂, relaxing the slabs in RPBE at its own volume raised them by 1, 5 and 19% (up to 0.65 eV), which closed under a fifth of that difference. A second search, twice as hard and from another seed, ended over 0.05 eV a cell above or below the first in 3 of 78 plain overlayers, and in 33 of 76 rebuilt layers. Those 33 differed by a median 3% of the mean reaction energy (0.04 eV), and four by over 10%. On the same structures and one k-point, VASP differed from our DFT code by a mean 0.7% in both 173 reaction energies (0.01 eV) and 100 removal energies (0.03 eV). Lower structures can still have been missed. A rebuilt layer's shift of levels depends on the structure that its search ended in, which all the methods share. In 76 such layers a second search moved it by a mean 22% (0.24 eV) in r²SCAN+rVV10, and by up to 2 eV, with a change of sign. It moved 78 plain overlayers' shifts by a mean 4%, and seven of those by 0.05 to 0.5 eV.", "lowest_structure_in_r²SCAN+rVV10": "Back bonds broken in the cell, besides those of the atoms that were exchanged: 3. Added atoms that lie beneath a neighbour: 0. Atoms other than H, N, O, S and halogens that lie over 1.2 Å from the starting places that they best match: 1 Ga (up to 6.5 Å; 1 lifted by over 1.5 Å, and at most 3.3). New bonds to the starting surface's terminal groups aren't counted, though those can take part. The starting surface had 2 NH₃ more.", "reaction_energies_eV (negative is downhill)": [{"reaction": "NH₂(surface) + HBr(g) → Br(surface) + NH₃(g)", "mean_from_the_starting_surface": {"r²SCAN+rVV10": -0.63, "RPBE": -0.63, "rev-vdW-DF2": -0.61, "HSE06": -0.64}, "methods_on_its_sign": "they agree", "mean_from_6_to_9_in_the_cell": {"r²SCAN+rVV10": 0.02, "RPBE": -0.08, "rev-vdW-DF2": -0.02, "HSE06": 0.01}}, {"reaction": "NH₂(surface) + 1/2 Br₂(g) → Br(surface) + 1/2 N₂(g) + H₂(g)", "mean_from_the_starting_surface": {"r²SCAN+rVV10": -0.16, "RPBE": -0.3, "rev-vdW-DF2": -0.21, "HSE06": -0.07}, "methods_on_its_sign": "they agree"}], "taking_off_an_atom": {"about": "The energy to take one atom of the surface into the gas, alone or with ligands from within 5 Å. PET-MAD-S ranked up to 12 unlike atoms that have enough within that reach, mostly with only their own and the nearest others, and DFT relaxed what the easiest of those left behind. That had no further search, so each value is an upper bound on its reaction's energy in this cell. A lone atom was taken from a modified site. Bonds and moves are net changes, since a like atom can drop into the hole. Only these products were tried.", "from_this_surface": [{"leaves_as": "GaBr₃(g)", "its_unpaired_electrons_in_r²SCAN+rVV10": 0, "energy_eV": {"r²SCAN+rVV10": 2.13, "RPBE": 0.0, "rev-vdW-DF2": 1.71, "HSE06": 1.27}, "methods_on_the_sign": "too near zero to tell", "bonds_cut": {"Ga–N": 2, "Ga–Br": 1}, "net_bonds_gained_by_the_rest": {"Ga–Br": 1}, "its_ligands": "It had 2 of its 3 ligands, and took 1 from other atoms.", "atoms_tried": 10, "largest_move_of_the_rest_Å": 1.41, "with_the_rest_in_its_lowest_known_form": {"about": "Another calculation reached a lower structure of the remaining atoms, by taking GaBr₃ off the surface with NH₂ replaced by Br (9 in the cell), in another structure of that surface. Getting there from this one may take several hops, which weren't calculated.", "energy_eV": {"r²SCAN+rVV10": 2.02, "RPBE": -0.11, "rev-vdW-DF2": 1.6, "HSE06": 1.17}}}]}, "the_modified_layer": {"about": "All in r²SCAN+rVV10, as means over each group. For the surface's own atoms, two numbers are the values before and after the modification. Bonds are judged by distance. A back bond joins two of the starting surface's atoms, other than H and terminal groups, and counts as broken once it's 25% longer or another atom has gone into it. ICOHP (more negative for a stronger covalent bond, and not a bond energy) and the bond order ICOBI come from our DFT code's own, still provisional projection, and compare only between bonds of the same elements. Bader's charges are left out where their basins are in doubt. Löwdin's depend on the projection, and show only trends.", "added_atoms": [{"atoms": "8 Br, bonded to 1 Ga", "height_over_those_Å": 2.09, "Bader_charge_e": -0.54, "Löwdin_charge_e": -0.19, "Br–Ga": {"length_Å": 2.329, "range_Å": [2.29, 2.37], "ICOHP_eV": -6.13, "ICOBI": 0.85}}, {"atoms": "1 Br, bonded to 2 Ga", "height_over_those_Å": 1.9, "Bader_charge_e": -0.46, "Löwdin_charge_e": 0.02, "Br–Ga": {"length_Å": 2.49, "range_Å": [2.45, 2.53], "ICOHP_eV": -4.14, "ICOBI": 0.62}}], "lowest_and_highest_added_atom_over_the_starting_top_Å": [-0.6, 2.6], "mean_distance_to_the_nearest_like_added_atom_Å": {"Br": 3.3}, "the_surface's_atoms": [{"atoms": "8 Ga, bonded to 1 Br of the added atoms", "rise_Å": 0.01, "Bader_charge_e": [1.68, 1.61], "change_of_Löwdin_charge_e": -0.11, "back_bonds_an_atom": {"before": 3.0, "kept": 3.0}, "kept_back_bonds": {"to": "N", "length_Å": [1.94, 1.94], "ICOHP_eV": [-5.76, -5.63], "ICOBI": [0.678, 0.673]}}, {"atoms": "1 lifted Ga, bonded to 2 Br of the added atoms", "rise_Å": 3.28, "Bader_charge_e": [1.67, 1.57], "change_of_Löwdin_charge_e": -0.16, "back_bonds_an_atom": {"before": 3.0, "kept": 0.0, "broken": 3.0}}], "broken_back_bonds_in_the_cell": 3}, "levels_eV": {"about": "The edges are the highest filled and lowest empty levels on the mesh, from the vacuum over the top face. The whole slab's are often states of its untreated back, so the upper half's take only levels with a third or more of their weight above about the starting slab's middle, and can jump by 1 eV or more as a level crosses that share. They are a thin slab's, which may be surface states, and aren't the bulk's ionisation energy or electron affinity.", "edges": {"r²SCAN+rVV10": {"before": {"whole_slab": [-5.29, -2.61], "upper_half": [-5.29, -1.78]}, "after": {"whole_slab": [-6.78, -5.26], "upper_half": [-6.78, -4.43]}}, "HSE06": {"before": {"whole_slab": [-5.84, -2.39], "upper_half": [-5.84, -1.61]}, "after": {"whole_slab": [-7.26, -5.06], "upper_half": [-7.26, -4.27]}}}, "rise_of_the_vacuum_level_over_the_held_atoms'_potential": {"r²SCAN+rVV10": 2.64, "RPBE": 2.54, "rev-vdW-DF2": 2.48, "HSE06": 2.66}}, "other_structures": {"others_that_r²SCAN+rVV10_relaxed_to_within_0.01_to_0.2_eV_a_cell": 4, "some_with_other_sites_or_bonds (which needn't be the next lowest)": [{"r²SCAN+rVV10_energy_above_this_one_eV_a_cell": 0.27, "added_atoms": "8 Br bonded to 1 Ga; 1 Br bonded to 2 Ga, with at least one of those over 0.6 Å above it. Broken bonds of the surface's own: 3."}, {"r²SCAN+rVV10_energy_above_this_one_eV_a_cell": 0.44, "added_atoms": "9 Br bonded to 1 Ga. Broken bonds of the surface's own: 0."}]}, "structure": {"about": "Relaxed in r²SCAN+rVV10, in Cartesian Å, and without its 81 deepest atoms.", "cell": [[11.006, 0.0, 0.0], [-5.503, 9.531, 0.0], [0.0, 0.0, 31.0]], "added": ["Br 5.17 9.19 16.43", "Br 1.54 2.66 15.74", "Br -3.51 6.35 13.78", "Br 1.78 9.31 13.74", "Br 7.27 3.17 13.74", "Br 4.35 1.61 13.69", "Br -0.40 4.72 13.64", "Br 4.48 7.53 13.58", "Br 2.96 4.59 13.23"], "others": ["Ga 0.45 0.93 14.67", "H 2.58 0.28 13.76", "H -1.26 2.43 13.75", "H -0.81 8.81 13.70", "H -1.60 7.33 13.69", "H -3.94 8.53 13.68", "H 9.25 0.90 13.66", "H 0.05 7.43 13.62", "N 10.05 1.51 13.43", "N -3.84 9.52 13.42", "N -0.81 7.86 13.31", "Ga -0.92 1.60 11.47", "Ga 1.82 0.03 11.46", "Ga 7.30 3.16 11.43", "Ga -3.68 6.37 11.42", "Ga 1.82 9.44 11.39", "Ga -0.96 4.76 11.37", "Ga 4.60 1.55 11.35", "Ga 4.60 7.96 11.34", "Ga 1.92 3.28 11.34", "Ga 4.50 4.76 11.33", "Ga -0.85 7.91 11.33", "H 1.20 5.62 10.98", "H 2.80 6.51 10.97", "N 0.94 1.67 10.85", "N 6.37 4.78 10.81", "N 9.15 3.16 10.77", "N -1.87 9.51 10.77", "N 9.19 0.02 10.76", "N 6.43 1.57 10.76", "N -4.56 7.97 10.75", "N -1.85 6.34 10.74", "N 0.92 7.93 10.71", "N 3.71 3.14 10.64", "N 0.85 4.72 10.64", "N 3.74 6.38 10.60"]}, "run_times": ["r²SCAN+rVV10 relaxation of the starting surface in our DFT code, with other functionals' single points (144 atoms): 469 s on 16 vCPUs (AMD EPYC).", "r²SCAN+rVV10 relaxations of a gas in our DFT code, with other functionals' single points, 6 runs (2 to 4 atoms): 29 to 321 s each on 8 vCPUs (AMD EPYC, Intel Xeon).", "relaxations with the treatment undone, on the learned potential PET-MAD-S (1.6): 240 s on 16 vCPUs (AMD EPYC 9755).", "HSE06 single points in our DFT code, from r²SCAN+rVV10's states, 2 runs (126 to 144 atoms): 39 to 64 s each on one H100.", "basin hopping on the learned potentials PET-MAD-XS and PET-MAD-S (1.6), 4 runs (126 atoms): 4,166 to 5,179 s each on 16 vCPUs (AMD EPYC, Intel Xeon).", "random changes to structures, with no calculation: 7 s on 4 vCPUs (Intel Xeon).", "relaxations with a learned potential, and not DFT, 4 runs (126 atoms): 1 to 23 s each on one shared H100.", "r²SCAN+rVV10 relaxations of a coverage's candidates in our DFT code, with other functionals' single points, 3 runs (126 atoms): 1,127 to 4,783 s each on 16 vCPUs (AMD EPYC 9755, Intel Xeon, Intel Xeon 6975P-C).", "r²SCAN+rVV10 relaxations of the surfaces that products leave behind, in our DFT code, with other functionals' single points (122 atoms): 1,534 s on 16 vCPUs (Intel Xeon Platinum 8488C)."]}